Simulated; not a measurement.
{"formula": "PdSnAs", "space_group": "P2_1/c", "property": "relaxed structure and formation energy", "method": {"name": "r²SCAN", "program": "dft", "known_error": "On compounds other than oxides and halides in our tests, it missed measured formation enthalpies by 0.06 eV per atom and volumes by 1.6% on average. Its competing phases and elements may have used any of our builds. Put on one zero, their energies agreed within 0.13 meV per atom in nine of ten, but about one magnetic run in fifty ended in another state."}, "notes": ["A learned potential took the relaxation's first steps, and DFT finished it. No distortion of lower symmetry was looked for, except any that an order of spins or orbitals brings, so the crystal may be unstable against one.", "The values with spin–orbit coupling rest on a further run, with no atom moved. All the others leave it out.", "The hull is built from a list of measured and predicted phases of these elements, in the same method. Most of those were relaxed by a learned potential and then loosely by DFT, which in a few left the potential's cell as it was.", "In our tests the cohesive energies of 22 transition metals missed by 0.4 eV per atom on average, and a compound carries its elements' errors in proportion.", "The states at the Fermi level are averaged over about 0.1 eV.", "Our list of phases has no other structure of this formula, so none was compared.", "r²SCAN puts grey tin, the reference for Sn, about 0.1 eV per atom too far below white tin, the metal (against the real difference in Mehl et al., arXiv:2010.07168). So a metal's formation energy can be about 0.1 eV too high for each Sn atom, as our fit to measured intermetallics also finds, with a wide scatter. That changes its energy above the hull only where elemental Sn is a competing phase."], "values": {"formation_energy_eV_per_atom": -0.343, "energy_above_hull_meV_per_atom": 13, "cohesive_energy_eV_per_atom": 3.75, "band_gap_eV": 0.0, "states_at_fermi_level_per_eV_per_atom": 0.17, "unenhanced_sommerfeld_coefficient_mJ_per_K2_per_mol_of_atoms": 0.4, "density_g_per_cm3": 8.11, "volume_Å3_per_atom": 20.49, "magnetic_order": "none", "formation_energy_with_spin_orbit_eV_per_atom": -0.34, "band_gap_with_spin_orbit_eV": 0.0, "states_at_fermi_level_with_spin_orbit_per_eV_per_atom": 0.17, "dimensions_of_bonding": 3, "is_polar": false, "nearest_neighbours_Å": {"Pd–As": 2.52, "Pd–Sn": 2.68}, "neighbours": {"Pd": "3 As (2 at 2.52 and 1 at 2.53 Å), 3 Sn (1 at 2.68, 1 at 2.70 and 1 at 2.71 Å) and 1 Pd at 2.96 Å", "Sn": "3 Pd (1 at 2.68, 1 at 2.70 and 1 at 2.71 Å) and 3 As (1 at 2.69, 1 at 3.25 and 1 at 3.40 Å) [2 more As at 3.59 to 3.65 Å]", "As": "3 Pd (2 at 2.52 and 1 at 2.53 Å) and 3 Sn (1 at 2.69, 1 at 3.25 and 1 at 3.40 Å)"}, "shortest_distances_of_other_pairs_Å": {"Sn–Sn": 3.62}, "lowest_mixture_of_other_formulas": [{"formula": "PdSn", "space_group": "Pnma", "share_of_atoms": 0.444, "formation_energy_eV_per_atom": -0.503, "structure_is_from": "the Materials Project"}, {"formula": "PdAs2", "space_group": "Pa-3", "share_of_atoms": 0.333, "formation_energy_eV_per_atom": -0.345, "structure_is_from": "the Materials Project"}, {"formula": "SnAs", "space_group": "C2/m", "share_of_atoms": 0.222, "formation_energy_eV_per_atom": -0.077, "structure_is_by_analogy": true}], "energy_above_that_mixture_meV_per_atom": 13}, "structure": {"cell": {"a": 6.652, "b": 6.51, "c": 6.594, "beta": 120.56}, "sites": [["Pd", "4e", 0.2217, 0.0108, 0.4994], ["Sn", "4e", 0.3377, 0.6344, 0.6881], ["As", "4e", 0.1583, 0.1321, 0.826]], "relaxed_in": "r²SCAN", "before_relaxation": {"source": "a calculated one from the Alexandria database", "space_group": "P2_1/c", "cell": {"a": 6.601, "b": 6.569, "c": 6.674, "beta": 119.82}, "sites": [["Pd", "4e", 0.2229, 0.012, 0.4954], ["Sn", "4e", 0.3371, 0.6358, 0.6813], ["As", "4e", 0.1601, 0.1329, 0.8236]]}}, "notes_on_the_results": {"notes": ["Through its 3 As, Pd shares an edge with 1 Pd, and corners with 4 Pd (Pd–As–Pd 126 to 128°) and 9 Sn. Through its 3 As, Sn shares edges with 2 Sn, and corners with 9 Pd and 2 Sn (Sn–As–Sn 177°).", "The formation energy is relative to fcc Pd (ferromagnetic in r²SCAN, unlike the real metal; the moments lower that metal by about 10 meV per Pd atom), grey Sn and black As (not its usual form).", "The relaxed crystal is itself among the listed phases, one from Alexandria.", "No lower state came from starting with parallel spins.", "Its electrons could fill whole bands, but these overlap the next by at least 0.78 eV."]}, "run_times": {"relaxation_and_ground_state": ["The learned potential PET-MAD, first guess at the structure, which DFT may not use (12 atoms): 15 s on 4 vCPUs (AMD EPYC).", "r²SCAN single point, 2 runs (12 atoms): 14 s (36 k-points, spin-polarised) and 15 s (126 k-points, light settings) on 4 vCPUs (AMD EPYC).", "r²SCAN single point, 3 runs (12 atoms): from 10 s (126 k-points, spin-polarised, light settings) to 18 s (420 k-points) on 16 vCPUs (AMD EPYC), summing to 39 s.", "r²SCAN relaxation (12 atoms, 180 k-points, 7 steps): 25 s on 16 vCPUs (AMD EPYC).", "r²SCAN single point with band energies, 3 runs (12 atoms, 180 k-points): from 10 s (bands at 40 k-points) to 29 s (bands at 272 k-points) on 16 vCPUs (AMD EPYC), summing to 52 s.", "r²SCAN single point with density of states (12 atoms, 96 k-points, 768-point k-mesh for the density of states): 13 s on 16 vCPUs (AMD EPYC).", "r²SCAN+SOC single point with density of states (12 atoms, 96 k-points, 768-point k-mesh for the density of states): 65 s on 16 vCPUs (AMD EPYC).", "Together these used 55 vCPU-minutes."]}}